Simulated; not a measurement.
{"formula": "Cs3Li2PuBr8", "space_group": "P-3m1", "property": "electric field gradients and quadrupole couplings", "method": {"name": "r²SCAN+U (U = 1 eV on Pu)", "program": "dft", "known_error": "In our tests on 74 crystals, none a known magnet or with a U, 83 quadrupole couplings lay typically 10% from the measured ones, but small ones can be far off, and in four salts with nearly degenerate d orbitals Fe's Mössbauer splittings were mostly 1.6 to 3 times too large."}, "notes": ["The gradients are for atoms at rest. Vzz is the tensor's principal value of largest size. A coupling is the size of eQVzz/h, for the isotope's tabulated quadrupole moment Q (Stone, IAEA, INDC(NDS)-0833, 2021). A site's number counts its element's sites in the structure's order.", "Spin–orbit coupling is left out, which can move the gradients at and beside Pu. In our tests it moved some heavy elements' by next to nothing, and Bi's in Bi₂Se₃ by over half.", "The remaining notes are on the crystal's structure and ground state.", "r²SCAN+U can choose the wrong magnetic order, or give one to a crystal that really has none."], "caution": "The crystal's structure or ground state is in some doubt; see the notes after the results.", "values": {"sites": {"Cs1": {"Vzz_1e21_V_per_m2": 0.39, "asymmetry": 0.32, "isotope": "133Cs", "quadrupole_coupling_size_MHz": 0.033, "highest_NQR_line_MHz": 0.007}, "Cs2": {"Vzz_1e21_V_per_m2": -6.04, "asymmetry": 0.0, "isotope": "133Cs", "quadrupole_coupling_size_MHz": 0.501, "highest_NQR_line_MHz": 0.107}, "Li": {"Vzz_1e21_V_per_m2": -0.175, "asymmetry": 0.04, "isotope": "7Li", "quadrupole_coupling_size_MHz": 0.17, "highest_NQR_line_MHz": 0.085}, "Pu": {"Vzz_1e21_V_per_m2": null}, "Br1": {"Vzz_1e21_V_per_m2": 4.95, "asymmetry": 0.04, "Vzz_axis": "along c (towards a neighbouring Li)", "isotope": "79Br", "quadrupole_coupling_size_MHz": 37.0, "highest_NQR_line_MHz": 18.5}, "Br2": {"Vzz_1e21_V_per_m2": 10.2, "asymmetry": 0.06, "Vzz_axis": "along its bonds to Li and Pu", "isotope": "79Br", "quadrupole_coupling_size_MHz": 75.8, "highest_NQR_line_MHz": 37.9}}}, "structure": {"cell": {"a": 7.841, "c": 10.161}, "sites": [["Cs", "1a", 0, 0, 0], ["Cs", "2d", "1/3", "2/3", 0.361], ["Li", "2d", "1/3", "2/3", 0.7983], ["Pu", "1b", 0, 0, 0.5], ["Br", "2d", "1/3", "2/3", 0.0284], ["Br", "6i", 0.1677, 0.8323, 0.6705]], "relaxed_in": "r²SCAN+U (U = 1 eV on Pu)", "starting_structure": "a calculated one from the Alexandria database"}, "ground_state": {"method": "r²SCAN+U", "program": "dft", "energy_above_hull_meV_per_atom": 61, "magnetic_order": "ferromagnetic", "kind_of_order_is_decided_in_this_method": false}, "notes_on_the_results": {"notes": ["In 10²¹ V/m², Vzz comes out as +7.6 (asymmetry 0.02) at Pu. That isn't given as a value, since the f shell may be partly filled, and this calculation can't be relied on for which of its orbitals are filled.", "By Löwdin's projections, Br1's p orbital along the axis of Vzz holds 1.84 electrons, and the two across it 1.92 each on average; Br2's p orbital along the axis of Vzz holds 1.76 electrons, and the two across it 1.83 each on average. These counts move charge from anions to cations, so they compare only between sites with like neighbours, and to about 0.03 electron. In our tests an imbalance of under 0.2 electron followed the gradient poorly.", "The gradients are those of the magnetic state, whose order, uneven filling of the orbitals or slight distortion can give a site a gradient or an asymmetry that the structure's symmetry forbids. Where it makes a site's atoms differ, the largest is given. Vzz runs from +7.9 to +10.2 at Br2. An NQR line leaves out the hyperfine field of that order, which would split it.", "The remaining notes are on the crystal's structure and ground state.", "The ground state's moments on plutonium are the spins alone, without the orbital moments that spin–orbit coupling brings. The real moments on plutonium, and their order, may be quite different, or they may vanish.", "The magnetic order is undecided, since the lowest states are too close to rank with confidence. The spins lie 7.8 Å or more apart and hardly couple, so they would be paramagnetic at all but the lowest temperatures.", "The electrons with a U may settle in several states, and this is the lowest that a search found in this cell."]}, "run_times": {"this_property": ["r²SCAN+U single point with electric field gradients (14 atoms, 96 k-points, spin-polarised): 48 s on 16 vCPUs (Intel Xeon).", "r²SCAN+U single point (14 atoms, 96 k-points, spin-polarised): 61 s on 16 vCPUs (Intel Xeon).", "Together these used 29 vCPU-minutes."]}}